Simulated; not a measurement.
{"material": "amorphous Zn₅₂Sn₄₈ oxide", "family": "amorphous oxide semiconductors", "design": {"base": "Sn", "second": "Zn", "second_percent": 52, "third": null, "third_percent": 0, "fourth": null, "fourth_percent": 0}, "nominal_atomic_percent": {"O": 59.68, "Sn": 19.35, "Zn": 20.97}, "method": "One cell of this glass, which learned potentials quenched from the melt and DFT then relaxed. One cell's values scatter about the glass's. Springs kept the hot anions from pairing. So fast a quench leaves more disorder than a real glass has, and the composition may really crystallise or unmix. VASP then calculated the cells in r²SCAN+rVV10 at one k-point, without spin. A cell counts as relaxed if no force is over 0.15 eV/Å. A learned potential proposes how the ions follow a strain or a field, and directions in which it slides are pinned. That can leave one cell's modulus a fifth too high. The moduli are Voigt's averages, an upper bound. Neighbours are counted within 1.32 times the cation's usual distance to its three nearest anions, and their means are over the cations. The mean bond length averages each kind of bond's median. The formation energy is from the elements' crystals and molecules, whose runs had their own cutoff and k-meshes, with no correction. The electrons' responses are plain r²SCAN's. ε∞ is from our DFT code, by perturbation theory on a 3×3×3 mesh, with the cells as VASP had relaxed them. The ions' part of κ is VASP's, with Born charges from a finite field at one k-point. The spectrum is VASP's, of independent electrons on a 3×3×3 mesh, with the empty bands raised by HSE06's shift. Tauc's line is fitted where α is 30,000 to 200,000 per cm, and no gap is given where it ends well below the cells' lowest transitions. The index is at 633 nm, from our DFT code's ε∞, with that spectrum's dispersion.", "check_against_measurements": {"summary": "Against measurements on dense films and bulk glasses of oxides and oxynitrides, this method's mean error, and its root-mean-square error in a change, were: density 1% low and 5% (45 cases); Young's modulus 18% low and 21% (29 cases); index 1% high and 3% (34 cases); dielectric constant κ 3% low and 37% (76 cases); Tauc gap 13% low and 23% (31 cases, and 1 with no value). Over amorphous materials of all sorts, they were 1% high and 2% for 50 bond lengths, and 1% high and 13% for 53 coordination numbers. No formation energy or thermal conductivity was compared. Those cases had ε∞ from VASP's finite field at one k-point, so the index and κ with our DFT code's ε∞ haven't been compared with measurements.", "properties": {"density": {"bar": "met", "least_change_taken_as_resolved": "12%"}, "Young's modulus": {"bar": "missed, with an error in a change of 21% (23% among films), against a bar of 11% and 64% for predicting no change", "least_change_taken_as_resolved": "26%"}, "refractive index": {"bar": "missed, with an error in a change of 4.1% among films, against a bar of 3.5% and 19% for predicting no change", "least_change_taken_as_resolved": "7%"}, "dielectric constant κ": {"bar": "missed, with an error in a change of 37% (45% among films), against a bar of 15% and 90% for predicting no change", "least_change_taken_as_resolved": "57%"}, "mean bond length": {"bar": "missed, with an error in a change of 2.7% among films, against a bar of 2% and 22% for predicting no change", "least_change_taken_as_resolved": "4%"}, "mean coordination number": {"bar": "missed, with an error in a change of 13% (15% among films), against a bar of 10% and 69% for predicting no change", "least_change_taken_as_resolved": "17%"}}}, "atoms_in_the_cell": {"O": 59, "Sn": 19, "Zn": 21}, "density_g_per_cm3": 6.302, "youngs_modulus_gpa": 122.107, "mean_coordination": 5.3, "mean_bond_length_angstrom": 2.041, "formation_energy_ev_per_atom": -1.705, "static_dielectric_constant": 14.918, "refractive_index": 2.123, "bulk_modulus_gpa": 120.289, "shear_modulus_gpa": 45.877, "electronic_dielectric_constant": 4.278, "hse06_gap_between_levels_at_gamma_ev": 2.264, "failures": [], "structure_from_the_learned_potential": {"cubic_cell_side_angstrom": 10.644, "positions_angstrom": {"O": [[3.254, 9.896, 7.89], [6.011, 3.139, 2.36], [4.858, 7.636, 3.732], [0.843, 1.2, 5.708], [8.227, 4.187, 4.599], [2.543, 8.668, 5.632], [1.555, 9.083, 0.614], [8.948, 3.315, 1.579], [10.357, 5.953, 9.207], [2.772, 8.938, 2.931], [2.541, 4.902, 8.724], [6.057, 10.489, 7.778], [8.151, 8.593, 1.876], [3.734, 2.275, 8.267], [2.971, 5.592, 2.937], [10.145, 0.341, 1.285], [6.443, 2.446, 9.956], [5.285, 4.773, 8.642], [7.181, 0.425, 1.407], [2.413, 3.794, 5.979], [7.715, 5.732, 7.786], [7.097, 8.313, 10.054], [8.938, 3.387, 9.372], [9.217, 1.502, 3.883], [1.402, 1.078, 2.972], [1.647, 8.215, 8.843], [0.732, 3.57, 3.415], [10.639, 6.077, 1.243], [9.725, 8.439, 10.098], [5.169, 5.815, 1.045], [4.003, 6.137, 6.442], [3.693, 3.793, 0.167], [1.355, 6.572, 6.682], [5.259, 8.704, 6.014], [8.452, 8.517, 7.592], [5.162, 10.617, 3.213], [3.594, 3.036, 3.588], [2.519, 1.291, 0.012], [5.139, 8.328, 1.182], [9.999, 4.324, 6.312], [4.36, 7.464, 8.906], [7.539, 7.123, 5.318], [8.074, 9.624, 4.69], [0.761, 0.235, 8.639], [8.712, 0.35, 9.356], [2.614, 6.538, 0.478], [10.455, 9.135, 3.695], [9.019, 1.071, 6.678], [0.791, 3.509, 0.623], [3.581, 0.731, 5.329], [10.063, 6.588, 4.469], [7.872, 5.725, 10.487], [0.061, 9.338, 6.389], [6.623, 1.451, 4.876], [4.497, 10.425, 10.241], [7.578, 6.296, 2.724], [5.478, 4.911, 4.678], [0.754, 3.05, 8.367], [7.022, 2.839, 7.289]], "Sn": [[6.785, 7.14, 1.104], [9.926, 10.625, 5.078], [8.1, 2.499, 5.615], [8.644, 9.981, 0.441], [4.079, 5.698, 9.933], [5.592, 6.771, 5.371], [2.994, 7.707, 7.377], [9.695, 4.604, 0.133], [2.339, 10.149, 9.731], [0.815, 7.348, 10.448], [8.477, 7.145, 8.986], [0.978, 4.758, 7.327], [4.028, 9.473, 4.472], [7.129, 4.093, 8.84], [2.163, 2.99, 9.744], [10.442, 2.079, 2.238], [2.112, 2.156, 4.564], [3.669, 7.324, 2.116], [8.691, 7.838, 3.699]], "Zn": [[5.139, 1.942, 3.827], [7.208, 1.174, 8.471], [4.637, 1.75, 9.972], [7.255, 2.387, 1.087], [3.979, 4.037, 7.35], [10.151, 4.662, 4.322], [7.229, 0.241, 3.424], [1.695, 10.469, 6.806], [5.237, 10.247, 1.351], [5.467, 9.108, 9.12], [9.946, 9.609, 8.217], [3.5, 4.869, 4.692], [7.095, 9.346, 6.465], [0.74, 7.847, 5.247], [8.589, 5.689, 6.062], [4.416, 0.729, 7.161], [1.101, 9.871, 2.337], [1.43, 4.911, 2.011], [9.997, 1.719, 8.465], [4.318, 4.037, 1.98], [6.853, 4.591, 3.307]]}}, "structure_relaxed_by_dft": {"cubic_cell_side_angstrom": 10.641, "positions_angstrom": {"O": [[3.25, 9.893, 7.885], [6.014, 3.124, 2.363], [4.877, 7.632, 3.731], [0.835, 1.213, 5.704], [8.229, 4.187, 4.597], [2.547, 8.655, 5.616], [1.548, 9.081, 0.617], [8.937, 3.321, 1.581], [10.357, 5.943, 9.194], [2.785, 8.95, 2.926], [2.528, 4.909, 8.728], [6.061, 10.483, 7.775], [8.159, 8.576, 1.858], [3.734, 2.279, 8.263], [2.954, 5.617, 2.954], [10.149, 0.357, 1.281], [6.435, 2.441, 9.955], [5.279, 4.778, 8.654], [7.179, 0.415, 1.407], [2.403, 3.797, 5.977], [7.695, 5.731, 7.785], [7.075, 8.272, 10.028], [8.932, 3.379, 9.363], [9.211, 1.503, 3.877], [1.407, 1.083, 2.977], [1.64, 8.206, 8.841], [0.736, 3.576, 3.413], [10.634, 6.071, 1.238], [9.718, 8.429, 10.1], [5.166, 5.807, 1.046], [3.997, 6.131, 6.445], [3.665, 3.812, 0.181], [1.347, 6.574, 6.681], [5.26, 8.702, 6.02], [8.476, 8.495, 7.571], [5.163, 10.623, 3.222], [3.593, 3.046, 3.583], [2.542, 1.291, 0.013], [5.15, 8.323, 1.191], [9.989, 4.325, 6.316], [4.338, 7.457, 8.902], [7.538, 7.124, 5.308], [8.074, 9.624, 4.685], [0.767, 0.245, 8.654], [8.711, 0.331, 9.352], [2.607, 6.549, 0.486], [10.45, 9.137, 3.685], [9.011, 1.072, 6.681], [0.782, 3.494, 0.619], [3.575, 0.738, 5.33], [10.064, 6.585, 4.448], [7.873, 5.708, 10.487], [0.078, 9.353, 6.384], [6.617, 1.449, 4.891], [4.492, 10.395, 10.238], [7.574, 6.293, 2.72], [5.481, 4.901, 4.69], [0.753, 3.045, 8.366], [7.008, 2.846, 7.288]], "Sn": [[6.783, 7.124, 1.094], [9.924, 10.627, 5.07], [8.093, 2.508, 5.62], [8.655, 9.982, 0.449], [4.063, 5.699, 9.935], [5.592, 6.766, 5.378], [2.983, 7.706, 7.368], [9.691, 4.595, 0.129], [2.346, 10.141, 9.734], [0.813, 7.346, 10.446], [8.474, 7.137, 8.981], [0.97, 4.761, 7.333], [4.035, 9.472, 4.476], [7.116, 4.092, 8.846], [2.164, 2.984, 9.739], [10.444, 2.092, 2.238], [2.112, 2.169, 4.563], [3.671, 7.328, 2.121], [8.686, 7.837, 3.692]], "Zn": [[5.134, 1.946, 3.837], [7.216, 1.17, 8.462], [4.641, 1.719, 9.964], [7.254, 2.38, 1.086], [3.983, 4.048, 7.342], [10.145, 4.66, 4.319], [7.231, 0.256, 3.424], [1.698, 10.498, 6.81], [5.238, 10.245, 1.356], [5.464, 9.093, 9.103], [9.961, 9.601, 8.214], [3.492, 4.882, 4.689], [7.105, 9.346, 6.465], [0.739, 7.84, 5.237], [8.586, 5.695, 6.068], [4.424, 0.733, 7.153], [1.104, 9.876, 2.337], [1.441, 4.913, 2.005], [9.99, 1.717, 8.46], [4.326, 4.022, 1.977], [6.852, 4.585, 3.303]]}}, "run_times": ["r²SCAN response to a field in our DFT code, 4 runs (99 to 102 atoms): 26 to 38 s each on one H100."]}